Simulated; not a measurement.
{"material": "amorphous SiO₂/largely crystalline HfO₂ with an oxide layer of 50% Tb and 50% Tm", "family": "dipole layers between amorphous silica and largely crystalline hafnia", "design": {"dopant": "Tb", "codopant": "Tm", "share": 50}, "added_cations_1e14_per_cm2": {"Tb": 3.63, "Tm": 3.63}, "method": "Learned potentials made this structure. NEP89 quenched the two films, and PET-MAD relaxed them, and then, with every mass set to 25 u, melted the middle of the stack at 5000 K, held it at 3200 K for 4.5 ps, cooled it to 1400 K in 9 ps and then to 100 K, and relaxed it. r²SCAN in our DFT code at 500 eV (PAW, Γ point, dipole correction) then relaxed it for up to 12 steps, towards 0.12 eV/Å. Atoms tagged 0 stayed where the potentials put them, and those tagged 2 moved as one body. The undoped stacks' and crystalline oxides' values were calculated beforehand in our DFT code, with the same PAW files. A threshold shift is the vacuum step of a blank, which is the same stack with a layer of HfO₂, less this stack's. The learned potential is poor for open 4f shells, so it melted Y in place of Tb, and only the DFT relaxation tells the two apart. There Tb is trivalent, with its 4f electrons held in the core, so their levels are left out of the gap. The learned potential is poor for open 4f shells, so it melted Lu in place of Tm, and only the DFT relaxation tells the two apart. There Tm is trivalent, with its 4f electrons held in the core, so their levels are left out of the gap.", "check_against_measurements": "This method missed its check: for six elements, differences between mean shifts were 0.32 V off, where 0.25 was allowed and predicting no change gives 0.44. That supports a large change's direction, and not its size. The other quantities are unchecked. No measured shift was compared for Tb. No measured shift was compared for Tm.", "limits": "There is no silicon channel, gate metal or fixed charge, and the layer was put at the interface by hand. The potentials have no explicit long-range electrostatics. PET-MAD's energies favour large dipoles more than r²SCAN's do, so it probably exaggerates differences between layers. The slab's free faces can set its gap. The melt's height is fixed by an assumed volume for each oxide, which the added thickness mostly repeats.", "note": "This is one small glass. Its step scatters from glass to glass by 0.6 to 1.2 V, depending on the layer, so only the mean of many is a prediction. A state's shares are as our DFT code divides it among the atoms, and another division would give other shares.", "caution": "Some of these results are doubtful; see the notes after them.", "zero_of_the_shifts": "The blank only adds HfO₂ to HfO₂, which should shift nothing, yet its vacuum step lies 0.26 ± 0.05 V from that of the stack with no layer, for an unknown cause. So the zero of these shifts is unsure by about that much, and those from the blank were mostly more negative than the measured ones.", "threshold_shift_of_all_cells_V": {"mean": -0.295, "standard_error": 0.077, "cells": 128, "mean_from_the_stack_with_no_layer": -0.03}, "r2SCAN": {"vacuum_step_hafnia_less_silica_eV": -1.581, "slab_gap_eV": 4.192, "highest_filled_state_shares": {"O": 0.95, "Si": 0.0, "Hf": 0.03, "Tm": 0.01, "Tb": 0.01}, "lowest_empty_state_shares": {"O": 0.47, "Si": 0.0, "Hf": 0.35, "Tm": 0.09, "Tb": 0.08}, "threshold_shift_V": 0.229, "largest_force_left_eV_per_angstrom": 0.055, "dopants": {"Tb": {"effective_coordination_number": 5.36, "oxygen_bond_angstrom": 2.277, "share_of_its_oxygens_on_Si": 0.18, "share_of_its_oxygens_on_Hf": 0.86}, "Tm": {"effective_coordination_number": 5.33, "oxygen_bond_angstrom": 2.191, "share_of_its_oxygens_on_Si": 0.3, "share_of_its_oxygens_on_Hf": 0.75}}, "Si_O_Si_bridges": 42, "oxygens_on_one_Si": 12, "O_O_bonds": 0}, "structure_from_the_learned_potentials": {"cell_angstrom": [10.5, 10.5, 29.0], "elements": "O O O O Si O O Si O Si O Si O O O O O Si Si O O Si Si Si O Si O O O Si O O O Si Si O O O Si O Si O O Si O Si O O Si O O O O O Si O O O O O O Si O Si Si O O O Si O O Si O O Hf O O O O O Hf O Hf Hf O O O Hf Hf O Hf Hf O O Hf Hf O O O O O O O O O Hf O O Hf Hf O O O O O O O Hf O O O Hf Hf Hf O Hf Hf O O O Hf O O O Hf O O O Hf O Hf O Hf O Tm O Tm O Tm Tb O O O Tb O O O Tb Tb O O O Tm O", "tags": "11101010110011101010101001111111010100000111000000000001100111001111000111221212221211212222211111112212122121221211212111211122221221122111212211111111111111111111", "positions_angstrom": [[2.744, 5.693, 11.575], [7.97, 8.211, 9.747], [3.986, 5.74, 16.927], [5.884, 2.443, 5.486], [0.696, 2.058, 11.514], [0.564, 1.267, 5.401], [4.45, 2.153, 12.032], [8.22, 1.629, 8.286], [8.978, 5.925, 9.012], [5.749, 7.003, 11.739], [4.979, 0.571, 7.252], [3.121, 4.092, 7.669], [6.02, 6.533, 18.586], [0.785, 9.44, 9.816], [1.398, 8.482, 12.254], [8.508, 2.124, 5.247], [9.416, 9.326, 11.691], [9.2, 8.319, 5.864], [1.731, 8.414, 8.965], [8.0, 7.351, 5.258], [5.482, 0.619, 9.968], [5.835, 0.018, 8.505], [8.484, 8.051, 11.285], [1.862, 1.843, 8.764], [3.276, 1.653, 5.618], [4.582, 7.943, 8.934], [8.28, 1.94, 9.863], [3.045, 4.887, 9.092], [0.541, 4.807, 10.401], [2.015, 5.558, 10.174], [8.524, 4.311, 10.964], [1.49, 6.953, 9.572], [7.012, 6.582, 7.535], [9.541, 5.447, 10.432], [3.934, 6.487, 6.156], [3.268, 8.83, 9.31], [9.583, 1.3, 7.483], [5.411, 6.386, 5.462], [4.66, 1.943, 6.436], [0.157, 7.94, 5.214], [6.974, 6.236, 5.933], [1.009, 0.511, 12.015], [3.125, 1.598, 9.773], [8.384, 2.745, 11.241], [1.915, 0.639, 7.672], [9.534, 1.0, 5.88], [1.792, 3.168, 7.801], [2.84, 7.321, 5.297], [8.152, 7.243, 8.495], [7.395, 0.229, 8.098], [2.162, 9.77, 5.411], [4.149, 7.168, 7.598], [7.429, 4.682, 5.615], [3.195, 5.057, 6.381], [1.643, 8.293, 5.794], [3.627, 10.318, 11.853], [5.177, 7.153, 10.195], [9.048, 9.944, 5.612], [7.467, 2.858, 7.528], [9.437, 6.728, 11.438], [1.676, 2.956, 12.423], [5.309, 6.723, 17.085], [4.41, 3.12, 7.525], [1.981, 0.748, 6.026], [4.19, 1.007, 10.877], [0.673, 2.02, 9.886], [5.734, 8.936, 8.457], [9.701, 2.302, 12.083], [7.337, 3.072, 5.92], [9.196, 7.953, 7.466], [1.437, 8.235, 7.391], [0.522, 9.524, 11.428], [10.049, 2.595, 17.798], [0.255, 8.252, 20.056], [2.184, 0.466, 23.358], [0.432, 6.864, 23.782], [9.313, 3.93, 15.077], [2.188, 9.713, 21.774], [7.441, 8.582, 20.088], [5.685, 9.72, 21.77], [9.184, 0.467, 23.356], [5.685, 7.193, 21.971], [9.021, 9.868, 19.708], [5.684, 0.47, 23.354], [8.137, 0.866, 18.744], [6.728, 3.544, 14.821], [5.684, 1.943, 21.964], [2.44, 4.7, 19.664], [7.436, 8.307, 22.254], [7.435, 4.424, 23.727], [5.684, 5.719, 23.359], [0.436, 3.052, 22.256], [3.936, 4.424, 23.73], [6.143, 3.721, 17.791], [3.118, 8.633, 13.227], [3.753, 3.643, 16.209], [8.881, 5.504, 18.314], [2.537, 2.424, 15.158], [7.267, 3.387, 20.148], [7.335, 2.441, 12.436], [0.435, 4.422, 23.727], [9.185, 7.188, 21.961], [0.362, 0.285, 19.58], [7.438, 6.867, 23.781], [1.348, 6.03, 18.573], [7.436, 3.056, 22.253], [2.185, 7.185, 21.968], [2.511, 7.198, 14.582], [3.934, 8.305, 22.258], [5.567, 4.579, 19.671], [7.435, 9.674, 23.729], [0.433, 9.672, 23.724], [4.04, 3.285, 20.077], [2.185, 1.935, 21.966], [3.862, 8.532, 20.117], [7.609, 1.35, 16.091], [3.933, 6.865, 23.786], [2.05, 6.736, 16.494], [9.186, 1.938, 21.966], [4.836, 8.277, 17.232], [4.66, 1.822, 16.627], [2.037, 9.293, 19.573], [3.934, 3.056, 22.256], [5.606, 8.64, 19.198], [2.915, 0.476, 18.969], [1.431, 1.81, 18.755], [2.184, 5.716, 23.359], [5.684, 4.471, 21.772], [3.934, 1.615, 23.782], [3.936, 9.674, 23.731], [8.325, 2.37, 14.366], [7.434, 1.617, 23.779], [9.182, 9.716, 21.771], [0.706, 3.287, 20.114], [6.422, 1.626, 17.678], [9.186, 4.465, 21.77], [0.435, 1.614, 23.785], [2.118, 8.578, 17.687], [10.104, 7.083, 18.299], [1.299, 0.935, 16.952], [9.184, 5.718, 23.353], [9.274, 8.949, 17.933], [0.436, 8.302, 22.253], [2.187, 4.464, 21.774], [9.2, 3.752, 19.454], [9.98, 1.36, 14.926], [2.87, 1.361, 13.395], [5.569, 10.441, 18.348], [5.64, 3.776, 12.967], [2.271, 5.074, 13.519], [3.975, 5.808, 19.906], [6.057, 5.47, 11.977], [1.796, 4.835, 15.736], [3.472, 10.378, 16.824], [2.466, 3.44, 17.926], [7.1, 7.909, 12.075], [3.219, 10.078, 14.606], [9.588, 0.452, 16.868], [7.673, 4.842, 16.354], [4.676, 7.628, 12.754], [4.089, 4.307, 14.297], [6.388, 6.424, 15.953], [0.612, 2.995, 15.936], [0.092, 7.007, 16.431]]}, "structure_after_r2SCAN": {"cell_angstrom": [10.5, 10.5, 29.0], "elements": "O O O O Si O O Si O Si O Si O O O O O Si Si O O Si Si Si O Si O O O Si O O O Si Si O O O Si O Si O O Si O Si O O Si O O O O O Si O O O O O O Si O Si Si O O O Si O O Si O O Hf O O O O O Hf O Hf Hf O O O Hf Hf O Hf Hf O O Hf Hf O O O O O O O O O Hf O O Hf Hf O O O O O O O Hf O O O Hf Hf Hf O Hf Hf O O O Hf O O O Hf O O O Hf O Hf O Hf O Tm O Tm O Tm Tb O O O Tb O O O Tb Tb O O O Tm O", "tags": "11101010110011101010101001111111010100000111000000000001100111001111000111221212221211212222211111112212122121221211212111211122221221122111212211111111111111111111", "positions_angstrom": [[2.743, 5.775, 11.591], [7.878, 8.178, 9.744], [3.369, 5.453, 16.741], [5.884, 2.443, 5.486], [0.568, 1.948, 11.427], [0.564, 1.267, 5.401], [4.366, 1.983, 12.009], [8.22, 1.629, 8.286], [9.013, 5.946, 9.02], [5.658, 6.993, 11.773], [4.979, 0.571, 7.252], [3.121, 4.092, 7.669], [5.383, 6.165, 18.411], [0.661, 9.412, 9.735], [1.192, 8.339, 12.095], [8.508, 2.124, 5.247], [9.273, 9.337, 11.642], [9.2, 8.319, 5.864], [1.678, 8.404, 8.957], [8.0, 7.351, 5.258], [5.469, 0.592, 9.965], [5.835, 0.018, 8.505], [8.357, 8.044, 11.29], [1.862, 1.843, 8.764], [3.276, 1.653, 5.618], [4.54, 7.952, 8.944], [8.226, 1.951, 9.853], [3.009, 4.875, 9.112], [0.52, 4.854, 10.55], [1.996, 5.587, 10.192], [8.468, 4.318, 10.948], [1.429, 6.931, 9.536], [7.012, 6.582, 7.535], [9.493, 5.461, 10.467], [3.934, 6.487, 6.156], [3.208, 8.818, 9.301], [9.583, 1.3, 7.483], [5.411, 6.386, 5.462], [4.66, 1.943, 6.436], [0.157, 7.94, 5.214], [6.974, 6.236, 5.933], [0.875, 0.413, 11.943], [3.109, 1.59, 9.758], [8.29, 2.76, 11.234], [1.915, 0.639, 7.672], [9.534, 1.0, 5.88], [1.792, 3.168, 7.801], [2.84, 7.321, 5.297], [8.152, 7.243, 8.495], [7.395, 0.229, 8.098], [2.162, 9.77, 5.411], [4.149, 7.168, 7.598], [7.429, 4.682, 5.615], [3.195, 5.057, 6.381], [1.643, 8.293, 5.794], [3.513, 10.161, 11.718], [5.092, 7.164, 10.227], [9.048, 9.944, 5.612], [7.467, 2.858, 7.528], [9.305, 6.725, 11.479], [1.615, 2.785, 12.297], [4.698, 6.418, 16.907], [4.41, 3.12, 7.525], [1.981, 0.748, 6.026], [4.126, 0.871, 10.832], [0.611, 1.973, 9.811], [5.693, 8.94, 8.465], [9.614, 2.274, 12.017], [7.337, 3.072, 5.92], [9.196, 7.953, 7.466], [1.437, 8.235, 7.391], [0.371, 9.459, 11.34], [9.634, 2.104, 17.528], [-0.35, 7.748, 19.79], [1.566, -0.113, 23.063], [-0.187, 6.286, 23.487], [8.8, 3.581, 15.028], [1.569, 9.134, 21.478], [6.892, 8.076, 19.841], [5.067, 9.141, 21.475], [8.565, -0.112, 23.061], [5.066, 6.614, 21.676], [8.48, 9.375, 19.445], [5.066, -0.109, 23.059], [7.738, 0.53, 18.659], [6.171, 3.256, 14.729], [5.066, 1.364, 21.669], [1.776, 4.213, 19.392], [6.817, 7.728, 21.959], [6.817, 3.846, 23.432], [5.066, 5.14, 23.064], [-0.182, 2.474, 21.961], [3.317, 3.845, 23.435], [5.31, 3.498, 17.481], [2.852, 8.268, 13.147], [3.41, 3.271, 16.075], [8.277, 4.924, 18.175], [2.199, 2.016, 15.076], [6.514, 2.702, 19.655], [7.158, 2.46, 12.346], [-0.184, 3.844, 23.432], [8.567, 6.609, 21.666], [-0.169, -0.223, 19.242], [6.819, 6.288, 23.486], [0.717, 5.582, 18.346], [6.817, 2.478, 21.958], [1.566, 6.606, 21.673], [2.072, 6.898, 14.432], [3.315, 7.726, 21.963], [4.89, 4.199, 19.405], [6.816, 9.096, 23.434], [-0.185, 9.093, 23.429], [3.402, 2.798, 19.784], [1.566, 1.357, 21.671], [3.249, 8.002, 19.856], [7.129, 1.201, 16.169], [3.314, 6.286, 23.491], [1.425, 6.334, 16.267], [8.567, 1.36, 21.671], [4.302, 7.995, 17.082], [4.251, 1.408, 16.536], [1.452, 8.788, 19.28], [3.316, 2.477, 21.96], [5.039, 8.293, 19.065], [2.416, -0.036, 18.789], [0.977, 1.312, 18.5], [1.566, 5.137, 23.064], [5.066, 3.892, 21.477], [3.315, 1.037, 23.487], [3.317, 9.095, 23.436], [7.794, 2.074, 14.355], [6.815, 1.038, 23.484], [8.564, 9.137, 21.476], [0.116, 2.736, 19.854], [5.908, 1.366, 17.776], [8.567, 3.886, 21.475], [-0.184, 1.035, 23.49], [1.546, 8.129, 17.405], [9.445, 6.557, 18.096], [0.856, 0.463, 16.705], [8.566, 5.14, 23.058], [8.653, 8.458, 17.684], [-0.183, 7.723, 21.958], [1.568, 3.886, 21.48], [8.596, 3.03, 19.146], [9.419, 0.984, 14.741], [2.76, 1.121, 13.277], [5.134, 10.109, 18.305], [5.33, 3.736, 12.839], [1.866, 4.799, 13.323], [3.292, 5.331, 19.693], [6.004, 5.464, 11.986], [1.243, 4.484, 15.44], [3.057, 10.001, 16.616], [1.899, 3.028, 17.635], [6.984, 7.938, 12.092], [2.908, 9.758, 14.411], [9.086, 0.034, 16.674], [7.11, 4.593, 16.189], [4.607, 7.572, 12.833], [3.66, 3.987, 14.153], [5.774, 6.155, 15.763], [0.209, 2.577, 15.713], [-0.571, 6.504, 16.235]]}, "notes_on_the_results": {"known_limit": "Where our DFT code holds a lanthanide's 4f shell in the core, it uses pslibrary's PAW files with an added f projector. That projector was set by agreement with VASP, so a repeat in VASP isn't wholly independent. "}, "run_times": ["melt and quench of 2 cells with the learned potential PET-MAD, 64 runs (164 atoms): 1,967 to 5,433 s each on 4 vCPUs (AMD EPYC, Intel Xeon).", "r²SCAN relaxation in our DFT code, 128 runs (164 atoms): 155 to 978 s each on 16 vCPUs (AMD EPYC, Intel Xeon).", "HSE06 single point in our DFT code, 4 runs (164 atoms): 608 to 1,750 s each on 16 vCPUs (AMD EPYC, Intel Xeon)."]}